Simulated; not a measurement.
{"formula": "AgRhSnS3", "space_group": "Cmcm", "property": "optical response and colour of a metal", "method": {"name": "r²SCAN", "program": "dft", "known_error": "In our tests on 21 metals, its reflectance near 633 nm missed the measured one by 4 percentage points in the median, but by 19 to 28 in copper, TiN and AuAl₂, and in an earlier test by 38 in VN."}, "notes": ["The spectrum is that of independent particles, without local fields or spin–orbit coupling. The free electrons' damping isn't calculated, but taken as 0.1 eV. The transitions between bands are smeared by 0.1 eV, and their lifetimes, which would smooth peaks and dips, are left out.", "A reflectance is a flat surface's at normal incidence, and the colour is that of its mirror reflection in daylight. They and ε are means over polarisations. The film is free-standing and has that mean ε, and the sunlight is AM1.5G. The sphere is far smaller than the wavelength, and a value for a range is a mean over photon energy. The dip is the lowest clear local minimum from 390 to 750 nm, and its place is only rough.", "The remaining notes are on the crystal's structure and ground state.", "r²SCAN puts Cu's and Ag's filled d levels too high, so such a compound's gap is typically 0.6 to 1.1 eV too narrow, and can close."], "caution": "Some of these results are doubtful; see the notes after them.", "structure": {"cell": {"a": 3.597, "b": 15.237, "c": 9.158}, "sites": [["Ag", "4c", 0, 0.3072, 0.25], ["Rh", "4a", 0, 0, 0], ["Sn", "4c", 0, 0.6631, 0.25], ["S", "4c", 0, 0.0427, 0.25], ["S", "8f", 0, 0.3975, 0.0247]], "relaxed_in": "r²SCAN", "starting_structure": "a calculated one from the Open Quantum Materials Database"}, "values": {"unscreened_plasma_energy_of_free_electrons_eV": null, "polarisation_of_plasmon_and_onset": "none, as they are those of the mean ε", "lowest_plasmon_eV": null, "interband_onset_eV": null, "reflectance_percent": {"450 nm": 35, "550 nm": 37, "633 nm": 41, "650 nm": 41}, "permittivity_at_633_nm": {"ε1": 9.8, "ε2": 13}, "dip_in_reflectance": {"wavelength_nm": 450, "reflectance_percent": 35}, "interband_ε2": {"0.5 eV": 6.4, "0.75 eV": 12, "1 eV": 7.6, "1.25 eV": 6.4, "1.5 eV": 6.7, "2 eV": 12, "3 eV": 9.4, "5 eV": 7.6}, "colour_CIELAB": {"L*": 68, "a*": 1, "b*": 3, "C*": 3}, "sunlight_absorbed_by_an_opaque_piece_percent": 62, "daylight_through_a_10_nm_film_percent": 37, "width_of_hyperbolic_range_eV": 0.0, "absorption_of_a_small_sphere_in_water_um2_per_um3": {"400 to 700 nm": 11, "700 to 1350 nm": 3.1}, "mean_interband_ε2_from_800_to_2500_nm": 8.0}, "ground_state": {"method": "r²SCAN", "program": "dft", "energy_above_hull_meV_per_atom": 108, "magnetic_order": "none"}, "notes_on_the_results": {"notes": ["In this method it is a semimetal, whose few free carriers depend on how the Fermi level is smeared. Their plasma energy comes out about 0.8 eV (0.8 along a, 0.7 along b and 0.9 along c), which is too rough to count as a value, and the plasmon gets none either.", "Up to 8 eV, the mean ε₂ of the transitions between bands has local peaks of 12 at 0.8 eV, 13 at 1.9 eV, 14 at 3.5 eV and 10 at 4.6 eV. It is already over 1 at 0.3 eV, the lowest energy that is looked at, so no onset is given.", "At 633 nm, by axis, ε is 8.7 + 18i along a, 9.6 + 8.9i along b and 11 + 12i along c. Depending on the polarisation, it reflects 47% along a, 35% along b and 40% along c, a contrast of 11 points by the unrounded values.", "The absorption of a small sphere of it in water has no strong, clear peak between 0.5 and 5 eV, but rises to 61 μm² per μm³ by 5 eV. The sphere's plasmon needs ε₁ near −3.5 and a small ε₂.", "From 3.80 eV to 7.32 eV, ε₁ is negative for one polarisation and positive for another. But to count as hyperbolic it has to be larger in size than ε₂ in both, and no such range is 0.05 eV wide. Within that stretch it comes nearest at 5.68 eV, where ε is 1.8 + 4.8i along a, −2.4 + 6.9i along b and −0.18 + 5.9i along c."]}, "run_times": {"this_property": ["r²SCAN single point with independent-particle optics (12 atoms, 270 k-points, 151 bands, k·p interpolation between the k-points): 2.6 min on 4 vCPUs (AMD EPYC)."]}}